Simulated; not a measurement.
{"formula": "HfSeS", "space_group": "C2/m", "property": "band gap", "method": {"name": "HSE06, without phonons or spin–orbit coupling, but for the values that name the coupling", "program": "dft", "known_error": "In our tests on 150 semiconductors to which it gave 1 to 4 eV, HSE06 missed the measured gap by 0.3 eV on average, and was up to about 1 eV too narrow in ionic ones."}, "notes": ["The change that spin–orbit coupling makes to the gap is from HSE06 made self-consistent with it.", "In our tests on 16 gaps under 4 eV, HSE06 with the coupling was 0.2 eV narrower than measured on average, and it can be 1 eV narrower in an ionic crystal.", "Coordinates of k are in the reciprocal axes of the conventional cell."], "caution": "The crystal's structure or ground state is in some doubt; see the notes after the results.", "values": {"band_gap_eV": 1.21, "gap_type": "indirect", "valence_top_at": "Γ", "conduction_bottom_at": "zone-boundary point k = (1, 0, 0)", "least_direct_gap_eV": 1.38, "least_direct_gap_at": "zone-boundary point k = (1, 0, 0)", "band_gap_with_spin_orbit_eV": 1.11, "least_direct_gap_with_spin_orbit_eV": 1.28}, "structure": {"cell": {"a": 12.631, "b": 3.69, "c": 6.39, "beta": 98.25}, "sites": [["Hf", "2a", 0, 0, 0], ["Hf", "2d", 0, 0.5, 0.5], ["Se", "4i", 0.1277, 0, 0.3701], ["S", "4i", 0.388, 0, 0.1356]], "relaxed_in": "r²SCAN+rVV10", "starting_structure": "a calculated one from the Alexandria database"}, "ground_state": {"method": "r²SCAN+rVV10", "program": "dft", "energy_above_hull_meV_per_atom": 12, "band_gap_eV": 0.81, "band_gap_with_spin_orbit_eV": 0.73, "magnetic_order": "none"}, "notes_on_the_results": {"notes": ["The remaining notes are on the crystal's structure and ground state.", "Another structure of this formula, one from the Materials Project in space group P3m1, lies 10 meV per atom below the crystal."]}, "run_times": {"this_property": ["HSE06 single point with band energies, 2 runs (6 atoms, bands at 1 k-point): 8 s (30 k-points) and 14 s (120 k-points) on 16 vCPUs (AMD EPYC).", "HSE06+SOC single point with band energies (6 atoms, 30 k-points, bands at 1 k-point): 45 s on 16 vCPUs (AMD EPYC).", "Together these used 18 vCPU-minutes."]}}